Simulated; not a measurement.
{"formula": "C3H6N8Na2O4", "space_group": "P-1", "property": "band gap under pressure", "method": {"name": "r²SCAN+rVV10, from cells of slightly less and more volume with the shape and atoms relaxed, at 0 K", "program": "dft", "known_error": "In our tests of r²SCAN on nine mostly stiff crystals without moments, the gap's dE/d ln V was on average 1.0 eV from the measured one and its dE/dP 7 meV per GPa, though a soft crystal's error per GPa can be many times that."}, "notes": ["The remaining notes are on the crystal's structure and ground state.", "The gap in r²SCAN+rVV10 is typically 20 to 30% too narrow, by our tests."], "structure": {"cell": {"a": 6.444, "b": 8.655, "c": 9.048, "alpha": 103.14, "beta": 91.44, "gamma": 105.41}, "sites": [["Na", "2i", 0.0792, 0.2111, 0.0638], ["Na", "2i", 0.4181, 0.2713, 0.375], ["C", "2i", 0.1864, 0.0654, 0.718], ["C", "2i", 0.2177, 0.956, 0.5754], ["C", "2i", 0.2462, 0.2445, 0.7365], ["O", "2i", 0.1085, 0.0063, 0.8226], ["O", "2i", 0.1433, 0.3868, 0.3019], ["O", "2i", 0.2607, 0.7776, 0.0335], ["O", "2i", 0.3838, 0.1242, 0.1242], ["N", "2i", 0.1894, 0.7939, 0.5629], ["N", "2i", 0.2243, 0.7341, 0.4209], ["N", "2i", 0.227, 0.3455, 0.869], ["N", "2i", 0.2698, -0.0041, 0.4435], ["N", "2i", 0.2721, 0.8546, 0.3494], ["N", "2i", 0.289, 0.4945, 0.8457], ["N", "2i", 0.3195, 0.331, 0.6335], ["N", "2i", 0.3443, 0.4869, 0.7039], ["H", "2i", 0.0128, 0.3399, 0.3483], ["H", "2i", 0.1739, 0.5069, 0.3379], ["H", "2i", 0.2663, 0.6659, 0.9757], ["H", "2i", 0.2699, 0.784, 0.1436], ["H", "2i", 0.3391, 0.0045, 0.0908], ["H", "2i", 0.5016, 0.1576, 0.0619]], "relaxed_in": "r²SCAN+rVV10", "starting_structure": "a measured one from the Crystallography Open Database"}, "values": {"gap_slope_with_pressure_meV_per_GPa": -55.6, "gap_slope_with_log_volume_eV": 1.11, "least_direct_gap_slope_with_log_volume_eV": 1.08, "hydrostatic_bulk_modulus_GPa": 20.0}, "ground_state": {"method": "r²SCAN+rVV10", "program": "dft", "energy_above_hull_meV_per_atom": 222, "band_gap_eV": 3.3, "magnetic_order": "none"}, "notes_on_the_results": {"notes": ["With 2% less and more volume (steps of 0.02 in ln V), and the shape and atoms relaxed, the pressure changes by +0.43 and −0.37 GPa, which is a bulk modulus of 20.0 GPa. Each 1% of volume changes a by 0.75%, b by 0.11% and c by 0.11%, and the angles too.", "The r²SCAN+rVV10 gap changes by −23 meV when squeezed and by +22 meV when stretched, so dE/d ln V is 1.11 eV and dE/dP is −55.6 meV per GPa.", "The least direct gap changes by −23 meV when squeezed and by +20 meV when stretched, so its dE/d ln V is 1.08 eV and its dE/dP is −53.8 meV per GPa."]}, "run_times": {"this_property": ["r²SCAN+rVV10 relaxation in a fixed cell, 9 runs (46 atoms, 80 k-points): from 23 s (1 step) to 79 s (8 steps) on 16 vCPUs (AMD EPYC), summing to 8.2 min.", "r²SCAN+rVV10 single point with band energies, 3 runs (46 atoms, 24 k-points): from 10 s (bands at 50 k-points) to 16 s (bands at 51 k-points) on 16 vCPUs (AMD EPYC), summing to 40 s.", "Together these used 2.4 vCPU-hours."]}}